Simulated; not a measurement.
{"formula": "CsBSe2", "space_group": "C2/c", "property": "effective masses", "method": {"name": "r²SCAN+rVV10 without spin–orbit coupling or phonons, as the bare bands' conductivity masses, averaged over each edge's carriers at 300 K", "program": "The DFT code and BoltzTraP2 26.3.1", "known_error": "In our tests against HSE06 with spin–orbit coupling, r²SCAN's mean masses were 8% off for the electrons of 12 semiconductors and 13% off for the holes of nine, which were mostly too light."}, "notes": ["A carrier's mass is the harmonic mean over directions.", "The distance to the next band is the least at one k-point, among the states within 0.1 eV of the edge.", "Values are capped at 50 mₑ. A heavier mass is only rough, and the interpolation's noise can make it far too light.", "Coordinates of k are in the reciprocal axes of the conventional cell.", "The remaining notes are on the crystal's structure and ground state.", "The gap in r²SCAN+rVV10 is typically 20 to 30% too narrow, by our tests."], "structure": {"cell": {"a": 7.071, "b": 12.513, "c": 5.604, "beta": 113.02}, "sites": [["Cs", "4e", 0, 0.1416, 0.25], ["B", "4e", 0, 0.5006, 0.25], ["Se", "8f", 0.1558, 0.4079, 0.0783]], "relaxed_in": "r²SCAN+rVV10", "starting_structure": "a calculated one from the Open Quantum Materials Database"}, "values": {"electron_mass_mₑ": 0.71, "electron_masses_by_direction_mₑ": {"at 8° from the normal to the ab plane": 0.46, "at 8° from a": 0.57, "along b": 3.2}, "electron_density_of_states_mass_mₑ": 1.4, "effective_density_of_conduction_states_at_300_K_per_cm3": 4.4e+19, "conduction_bottom_at": "near k = (0.3, 0, −0.56)", "distance_to_the_next_conduction_band_eV": 0.63, "hole_mass_mₑ": 1.4, "hole_masses_by_direction_mₑ": {"along c": 0.77, "normal to the bc plane": 1.2, "along b": "over 50"}, "hole_density_of_states_mass_mₑ": 3.1, "effective_density_of_valence_states_at_300_K_per_cm3": 1.4e+20, "valence_top_at": "near k = (0, 0.56, 0)", "distance_to_the_next_valence_band_eV": 0.21}, "ground_state": {"method": "r²SCAN+rVV10", "program": "dft", "energy_above_hull_meV_per_atom": 21, "magnetic_order": "none"}, "notes_on_the_results": {"notes": ["Holes, whose edge lies at a point near k = (0, 0.56, 0): 0.77 mₑ along c, 1.22 normal to the bc plane and 150 along b, with a harmonic mean of 1.41. Their density-of-states mass, with all bands and valleys, is 3.12 mₑ. At the edge's own wavevector, the next band lies 0.34 eV lower. Among the states within 0.1 eV of the edge, that vertical distance falls to about 0.21 eV."]}, "run_times": {"this_property": ["r²SCAN+rVV10 single point with band energies, 5 runs (8 atoms, 48 k-points): from 7 s (bands at 76 k-points) to 15 s (bands at 320 k-points) on 16 vCPUs (Intel Xeon), summing to 50 s.", "r²SCAN+rVV10 single point with band energies (8 atoms, 48 k-points, bands at 2 k-points): 14 s on 4 vCPUs (Intel Xeon).", "BoltzTraP2, band interpolation and Boltzmann transport (8 atoms, 4 bands, 570 irreducible k-points): 5 s on 4 vCPUs (AMD EPYC).", "Together these used 15 vCPU-minutes."]}}